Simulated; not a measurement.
{"formula": "MgMoO4·H2O", "space_group": "P-1", "property": "point defect", "of": {"defect": "Mo vacancy"}, "method": {"name": "r²SCAN supercell at one k-point, searched from several starting structures in PBEsol, corrected for its size, and set against HSE06's band edges", "program": "VASP 6.6.1, with our DFT code for the band edges and the permittivity, and pydefect 0.10.1 for the correction"}, "notes": ["Charges from +2 to −6 were calculated, in a supercell of 90 atoms whose images lie 9.8 Å apart. There, at one mean-value k-point, away from Γ, VASP relaxed 68 defect structures with PBEsol, and then, with r²SCAN, the best at each charge that the defect held. A relaxation stops, often at its first step in the second functional, once it is predicted to gain under 4 meV more in the first or 8 meV in the second, and that gain is counted. One that runs out of steps may have up to 50 meV left. The size correction (after Kumagai and Oba) uses a static permittivity of 5.4 to 7.4 by axis.", "Only the nearest neighbours are listed, so longer bonds may be left out.", "The remaining notes are on the crystal's structure and ground state.", "In a wide-gap oxide of Ti, V, Nb, Ta, Mo or W, the gap in r²SCAN is typically 0 to 15% below the measured edge of absorption, by our tests."], "caution": "Some of these results are doubtful; see the notes after them.", "values": {"stable_charges": null, "transition_levels": null, "formation_energy_with_fermi_level_at_valence_band_top_eV": null, "formation_energy_with_fermi_level_in_mid_gap_eV": null}, "structure": {"cell": {"a": 5.656, "b": 5.832, "c": 6.889, "alpha": 100.8, "beta": 95.12, "gamma": 106.34}, "sites": [["Mg", "2i", 0.1405, 0.2092, 0.1937], ["Mo", "2i", 0.2449, 0.3787, 0.7489], ["O", "2i", 0.1202, 0.1386, 0.8758], ["O", "2i", 0.1428, 0.2687, 0.4944], ["O", "2i", 0.1425, 0.6342, 0.8303], ["O", "2i", 0.4085, 0.0295, 0.2173], ["O", "2i", 0.4243, 0.5292, 0.2066], ["H", "2i", 0.3691, 0.8525, 0.1895], ["H", "2i", 0.424, 0.9057, 0.8126]], "relaxed_in": "r²SCAN", "starting_structure": "a measured one from the Crystallography Open Database"}, "ground_state": {"method": "r²SCAN", "program": "our DFT code", "energy_above_hull_meV_per_atom": 0, "magnetic_order": "none"}, "notes_on_the_results": {"notes": ["The band edges are HSE06's, by our DFT code, 5.7 eV apart. Aligned by the mean electrostatic potential, HSE06's valence-band top lies 0.74 eV below r²SCAN's, and its conduction-band bottom 0.38 eV above r²SCAN's, whose gap is 4.57 eV with the supercell's settings. Unless it is said below, a deep level stays put while those edges move, so its depth changes by that edge's shift.", "The defect's levels aren't settled, since at a charge of −2, −4 and −6 a run didn't finish or didn't settle.", "The study goes on without counting those runs of the defect, so none of the numbers below is settled. That leaves no calculated state at a charge of −6, though one there may be stable. It may lie far lower, so any formation energy below may be far too high, and any charge beyond those that were calculated is a guess. As the Fermi level rises through the gap, the defect's charge goes from +2 to +1, then 0, then −1, then −3, then −4. (+2/+1) lies 0.92 eV above the valence-band top and 4.77 eV below the conduction-band bottom. (+1/0) lies 2.99 eV above the valence-band top and 2.70 eV below the conduction-band bottom. (0/−1) lies 3.24 eV above the valence-band top and 2.45 eV below the conduction-band bottom. (−1/−3) lies 4.29 eV above the valence-band top and 1.40 eV below the conduction-band bottom. It takes more than one electron at once, but there the charge −2 lies 0.08 eV higher, so near that a negative U isn't shown. (−3/−4) lies 5.39 eV above the valence-band top and 0.30 eV below the conduction-band bottom.", "At a charge of −4, one H atom nearby moves 3.1 Å, into the empty site, and then has 1 O at 0.97 Å, and two O have formed a bond of 1.46 Å. At a charge of −3, with one unpaired electron and 95% of the atoms' spin on two O, one H atom nearby moves 3.2 Å, into the empty site, and then has 1 O at 0.96 Å, and two O have formed a bond of 1.33 Å. At a charge of −1, with one unpaired electron and 97% of the atoms' spin on three O, one H atom nearby moves 2.7 Å, into the empty site, and then has 1 O at 0.95 Å, and 3 atoms have between them formed 2 O–O bonds of 1.34 to 1.38 Å. At a charge of 0, one O atom nearby moves 1.8 Å, into the empty site, and then has 2 O at 1.40 to 1.45 Å, while one other O atom moves 1.7 Å, and 4 atoms have between them formed 3 O–O bonds of 1.40 to 1.48 Å. At a charge of +1, with one unpaired electron and 89% of the atoms' spin on three O, one O atom nearby moves 2.0 Å, into the empty site, and then has 1 O at 1.31 Å, while one other O atom moves 1.7 Å, and 4 atoms have between them formed 2 O–O bonds of 1.28 to 1.31 Å.", "Formation energy, not settled: 6.47 eV with the Fermi level in mid-gap (2.70 eV at the valence-band top and 1.07 eV at the conduction-band bottom), under the conditions of growth that favour the defect most, with a chemical potential, counted from the element at 0 K, of −5.49 eV for Mo, in equilibrium with O₂ gas at 1000 K and 1 bar, solid H₂O from the Materials Project and solid Mg₃Mo₂O₈(OH)₂ (structure by analogy). Under the conditions that favour it least, it costs 2.56 eV more.", "At a charge of 0 the defect can capture a hole from the valence-band top, which frees 2.99 eV. Its luminescence isn't settled, since its levels aren't, so these numbers are only for information. The atoms then move, by 4.5 amu^½ Å in mass-weighted distance, and give 1.97 eV to phonons, so the emission peaks at 1.03 eV. Of that relaxation, 0.34 eV is the correction for the cell's size, mostly for the ions' polarisation beyond it. The motion and its forces are only those within the cell. By the forces that set off that motion, the phonons' mean energy is 68 meV, and so the Huang–Rhys factor is 29. That makes the band 0.86 eV wide at half its height in the cold, and 0.93 eV at 300 K. The two states' parabolas cross 0.13 eV up, which is the classical barrier to capture without light. Any error in HSE06's gap passes into these energies.", "At a charge of −2, −4 and −6 at least one starting structure didn't settle, or rearranged the whole cell, and is left out. At a charge of −4 or above, the vacancy's holes can bond the anions around it in many ways. So further starting structures brought those anions together, or moved one towards the empty site. The most promising new structures, if any, were also relaxed in r²SCAN, and count where it finds them clearly lower. A still lower one isn't ruled out."], "on_the_method": {"known_error": "This sort of defect wasn't checked systematically, but donors' levels deeper than 0.1 eV were 0.4 eV from measured ones on average, and anion vacancies' 0.6 eV; formation energies were 0.5 eV off for Schottky and Frenkel pairs, nearly all in halides, and a like calculation of neutral oxygen vacancies was 0.8 eV off."}}, "run_times": {"this_property": ["Our DFT code, r²SCAN single point (18 atoms, 48 k-points): 9 s on 4 vCPUs (AMD EPYC).", "Our DFT code, HSE06 single point with band energies (18 atoms, 30 k-points, bands at 4 k-points): 66 s on 16 vCPUs (AMD EPYC).", "Our DFT code, r²SCAN single point with band energies (18 atoms, 100 k-points, bands at 4 k-points): 9 s on 16 vCPUs (AMD EPYC).", "Our DFT code, r²SCAN DFPT Γ-point phonons, permittivity and Born charges with their ground state (18 atoms, 48 k-points, further k-points of its own for the field's response): 34 s on 16 vCPUs (AMD EPYC).", "pydefect, finite-size charge corrections, 67 runs: 2 to 4 s each on 4 vCPUs, summing to 2.7 min.", "Its runs, timed or not, include those on the perfect crystal, and any on an element, but not those behind its hull of competing phases."]}}